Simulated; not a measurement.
{"formula": "SrBi3", "space_group": "Pm-3m", "property": "orbital make-up of the electronic states", "method": {"name": "r²SCAN+rVV10, with Löwdin's projections of the states", "program": "our DFT code", "known_error": "In our tests on 61 crystals, our DFT code and VASP agreed within 0.05 eV on a centre and 1 point on a share nine times in ten, but another choice of orbitals often changes a share by 10 to 60% of itself, and typically moves a centre by 0.1 eV, or by 0.3 for an early metal's d and 0.7 for a metal's p."}, "notes": ["Our DFT code projects the states on free atoms' orbitals, made orthogonal by Löwdin's method, and our own script averages over energy, so counts and shares are approximate.", "A shell's centre is the mean energy of the middle 80% of its filled states, over all its element's atoms, and its marks are the means around their 10% and 90% points. Its count includes its share of the bonds, so a formally empty shell has one too.", "Energies are from the Fermi level, and states are counted down to −17 eV. A shell may have gaps between its marks, so its centre is a mean and needn't be a level. Weight in a distant band can pull a mark far out, and the centre too.", "Densities of states are of both spins, and are converged to about 5%, except beside narrow peaks and in dips. Those at the Fermi level are averaged over about 0.1 eV, so beside a steep edge they take in its tail.", "The rest of the states lies in shells that aren't named, such as most elements' outer s, or in no orbital, as between the atoms. Most metals' empty p shells aren't projected on, so their neighbours' counts and shares take in part of that weight.", "The empty d shell of Sr is projected on for the shares, and not for the counts.", "The d shell of Sr is wide enough to take in part of the neighbours' states, so its weight at the Fermi level can be too high.", "These states are calculated without spin–orbit coupling, which would split Bi 6p."], "values": {"filled_shells": {"Bi 6s": {"electrons_per_atom": 1.9, "centre_eV": -10.81, "lower_mark_eV": -12.2, "upper_mark_eV": -6.9}, "Bi 6p": {"electrons_per_atom": 3.5, "centre_eV": -2.5, "lower_mark_eV": -5.3, "upper_mark_eV": -0.5}}, "states_at_the_fermi_level_per_eV_per_atom": 0.42, "mean_states_per_eV_per_atom_in_ranges_from_the_fermi_level": {"−1.5 to 0 eV": 0.53, "−0.3 to 0 eV": 0.49, "0 to 0.3 eV": 0.44, "0 to 1.5 eV": 0.44}, "shares_at_the_fermi_level_percent": {"Bi 6p": 78, "Sr 4d": 13, "Bi 6s": 6, "the rest": 4}, "states_at_the_fermi_level_per_eV_per_atom_of_its_element": {"Sr 4d": 0.22, "Bi 6s": 0.033, "Bi 6p": 0.43}}, "structure": {"cell": {"a": 5.019}, "sites": [["Sr", "1a", 0, 0, 0], ["Bi", "3c", 0, 0.5, 0.5]], "relaxed_in": "r²SCAN+rVV10", "starting_structure": "a calculated one from the Materials Project"}, "ground_state": {"method": "r²SCAN+rVV10", "program": "our DFT code", "energy_above_hull_meV_per_atom": 35, "magnetic_order": "none"}, "notes_on_the_results": {"notes": ["Within 1.5 eV of the Fermi level the density of states, per eV and atom and averaged over about 0.1 eV, is highest (0.92) at −1.00 eV. It stays above half of that from −1.18 to −0.08 eV. Within 1.5 eV of the Fermi level it is lowest (0.11) at −1.35 eV."]}, "run_times": {"this_property": ["Our DFT code, r²SCAN+rVV10 single point with density of states, 2 runs (4 atoms, 7×7×7 k-mesh, 13×13×13 k-mesh for the density of states): 12 s each on 4 vCPUs (AMD EPYC).", "Of these, the runs added for the analysis of the shells (methods run: r²SCAN+rVV10) used 48 vCPU-seconds.", "Of these, the runs added for the analysis of the Fermi level (methods run: r²SCAN+rVV10) used 48 vCPU-seconds.", "A calculation may also rest on runs that weren't added for it."]}}